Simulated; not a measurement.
{"formula": "YCo2P2", "space_group": "P4/nmm", "property": "magnetic moments under pressure", "method": {"name": "r²SCAN, from cells of slightly less and more volume with the shape and atoms relaxed, at 0 K", "program": "dft", "known_error": "In our tests of r²SCAN on three strongly magnetic metals, the net moment's fall with pressure was within 12% of the measured one in two of them, but three times too small in YFe₂, and in 29 crystals whose d ln m/d ln V was 1 or more, another meta-GGA found no magnetic order in half, and typically differed by a factor of two in the rest."}, "notes": ["The remaining notes are on the crystal's structure and ground state.", "r²SCAN puts the magnetic metals Cr, Fe and Co too low in energy beside many of their compounds, so one that has been made can seem unstable, most of all where that element is among its competing phases.", "r²SCAN can give a metal moments that are too large, or that the real one lacks, and can choose the wrong order."], "caution": "The crystal's structure or ground state is in some doubt; see the notes after the results.", "structure": {"origin_choice": 2, "cell": {"a": 3.912, "c": 8.975}, "sites": [["Y", "2c", 0.25, 0.25, 0.2556], ["Co", "2a", 0.75, 0.25, 0], ["Co", "2c", 0.25, 0.25, 0.6132], ["P", "2b", 0.75, 0.25, 0.5], ["P", "2c", 0.25, 0.25, 0.8674]], "relaxed_in": "r²SCAN", "starting_structure": "a calculated one from the Alexandria database"}, "values": {"log_moment_slope_with_log_volume": 2.62, "hydrostatic_bulk_modulus_GPa": 166}, "ground_state": {"method": "r²SCAN", "program": "dft", "energy_above_hull_meV_per_atom": 43, "magnetic_order": "ferromagnetic", "kind_of_order_is_decided_in_this_method": false}, "notes_on_the_results": {"notes": ["With 2% less and more volume (steps of 0.02 in ln V), and the shape and atoms relaxed, in the same magnetic order, the pressure changes by +3.48 and −3.17 GPa, which is a bulk modulus of 166 GPa. Each 1% of volume changes a by 0.36% and c by 0.29%.", "The integral of the spin density's size, which is 0.19 μB per atom, changes by −5.09% when squeezed and by +5.41% when stretched, so d ln m/d ln V is 2.62. The net moment changes by −0.032 and +0.034 μB per formula unit.", "The remaining notes are on the crystal's structure and ground state.", "The crystal lies 43 meV per atom above another structure of this formula, one built by analogy with a form of SmCo₂P₂, in space group I4/mmm.", "The magnetic order is undecided, since the lowest states are too close to rank with confidence."]}, "run_times": {"this_property": ["r²SCAN relaxation in a fixed cell, 5 runs (10 atoms, 648 k-points, spin-polarised): from 16 s (2 steps) to 30 s (4 steps) on 16 vCPUs (Intel Xeon), summing to 1.9 min."]}}